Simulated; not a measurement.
{"formula": "Ti2MnCo9", "space_group": "R3m", "property": "magnetic ground state among collinear orders", "method": {"name": "r²SCAN", "program": "dft", "known_error": "On metals of V to Ni other than oxides and halides in our tests, it told rightly whether a magnet has a net moment or is an antiferromagnet in 82 of 96, made strong magnets' net moments 14% too large on average, and gave moments to 13 of 22 that have no magnetic order. Its competing phases and elements may have used any of our builds. Put on one zero, their energies agreed within 0.13 meV per atom in nine of ten, but about one magnetic run in fifty ended in another state."}, "notes": ["The moments are spins alone, and a site's is that within a sphere whose radius is about 0.4 of its atom's shortest bond.", "A label such as Ti1 counts that element's sites, in the structure's order.", "Moments that are too large can reverse the polarisation's sign, as they do in iron.", "r²SCAN puts the magnetic metals Cr, Fe and Co too low in energy beside many of their compounds, so one that has been made can seem unstable, most of all where that element is among its competing phases.", "In our tests r²SCAN made most magnetic metals' net moments too large, a few by over half. A weak moment can be several times too large, and even a large one may not be real."], "caution": "Some of these results are doubtful; see the notes after them.", "structure": {"cell": {"a": 5.061, "c": 18.969}, "sites": [["Ti", "3a", 0, 0, 0], ["Ti", "3a", 0, 0, 0.2322], ["Mn", "3a", 0, 0, 0.4374], ["Co", "9b", 0.1632, 0.8368, 0.5549], ["Co", "9b", 0.1646, 0.8354, 0.7828], ["Co", "9b", 0.174, 0.826, 0.3339]], "relaxed_in": "r²SCAN", "starting_structure": "a calculated one, made by putting other elements into a structure from the Materials Project or the Crystallography Open Database and relaxing it with the learned potential PET-OMat"}, "values": {"magnetic_order": "ferrimagnetic", "kind_of_order_is_decided_in_this_method": true, "net_moment_μB_per_formula_unit": 14.69, "magnetisation_T": 1.22, "site_moments_μB": {"Ti1": -0.67, "Ti2": -0.72, "Mn": 3.34, "Co1": 1.62, "Co2": 1.74, "Co3": 1.38}, "spin_polarisation_at_fermi_level_percent": -29, "list_of_orders": [{"order": "parallel spins on Mn, Co1, Co2 and Co3 with Ti1 and Ti2 opposed", "energy_meV_per_magnetic_atom": 0}, {"order": "spins opposed in none of the Co1–Co2 pairs at 2.48 Å, all of the Co3–Mn pairs at 2.49 Å, all of the Co2–Mn pairs at 2.54 Å and none of the Co1–Co3 pairs at 2.56 Å", "energy_meV_per_magnetic_atom": 29}, {"order": "spins opposed in none of the Co1–Co2 pairs at 2.48 Å, all of the Co3–Mn pairs at 2.49 Å, none of the Co2–Mn pairs at 2.54 Å and none of the Co1–Co3 pairs at 2.56 Å", "energy_meV_per_magnetic_atom": 49}]}, "ground_state": {"method": "r²SCAN", "program": "dft", "energy_above_hull_meV_per_atom": 152}, "notes_on_the_results": {"notes": ["By their coarse meshes of k-points, the list's energies can be several meV off.", "The polarisation is averaged over about 0.1 eV, and is negative since it favours the minority spin.", "This is the lowest state found from 21 collinear starts. The list's distances and energies, per Mn or Co atom, are from rougher runs with fewer k-points, on the structure relaxed from parallel spins. With the two compared states relaxed and with the full k-points, the best other state whose large spins aren't parallel, with Co opposed to Mn, lies 21 meV per Mn or Co atom higher. The list leaves out further states, from +57 up."]}}